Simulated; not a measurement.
{"formula": "LiAc3Mn2O9", "space_group": "P-3m1", "property": "electric field gradients and quadrupole couplings", "method": {"name": "r²SCAN+U (U = 1.7 eV on Mn)", "program": "dft", "known_error": "In our tests on 74 crystals, none a known magnet or with a U, 83 quadrupole couplings lay typically 10% from the measured ones, but small ones can be far off, and in four salts with nearly degenerate d orbitals Fe's Mössbauer splittings were mostly 1.6 to 3 times too large."}, "notes": ["The gradients are for atoms at rest. Vzz is the tensor's principal value of largest size. A coupling is the size of eQVzz/h, for the isotope's tabulated quadrupole moment Q (Stone, IAEA, INDC(NDS)-0833, 2021). A site's number counts its element's sites in the structure's order.", "We haven't compared a gradient at Ac1 and Ac2 with measurement, so the known error doesn't cover it.", "The gradients are those of the magnetic state, whose order, uneven filling of the orbitals or slight distortion can give a site a gradient or an asymmetry that the structure's symmetry forbids. Where it makes a site's atoms differ, the largest is given. An NQR line leaves out the hyperfine field of that order, which would split it.", "The values leave out spin–orbit coupling.", "The remaining notes are on the crystal's structure and ground state.", "In our tests on oxides, the gap in r²SCAN with a U missed measured ones by 0.5 eV on average, and was about as often too wide as too narrow.", "With spin–orbit coupling a gap in r²SCAN+U is usually too narrow, so it needn't be nearer the real one than the gap without.", "r²SCAN+U can choose the wrong magnetic order, or give one to a crystal that really has none."], "structure": {"cell": {"a": 5.519, "c": 6.782}, "sites": [["Li", "1a", 0, 0, 0], ["Mn", "2d", "1/3", "2/3", 0.3304], ["Ac", "1b", 0, 0, 0.5], ["Ac", "2d", "1/3", "2/3", 0.8411], ["O", "3f", 0.5, 0, 0.5], ["O", "6i", 0.1745, 0.8255, 0.1771]], "relaxed_in": "r²SCAN+U (U = 1.7 eV on Mn)", "starting_structure": "a calculated one from the Alexandria database"}, "values": {"sites": {"Li": {"Vzz_1e21_V_per_m2": 0.028, "asymmetry": 0.0, "isotope": "7Li", "quadrupole_coupling_size_MHz": 0.027, "highest_NQR_line_MHz": 0.013}, "Mn": {"Vzz_1e21_V_per_m2": -0.35, "asymmetry": 0.0, "Vzz_axis": "along c", "isotope": "55Mn", "quadrupole_coupling_size_MHz": 2.78, "highest_NQR_line_MHz": 0.833}, "Ac1": {"Vzz_1e21_V_per_m2": -2.77, "asymmetry": 0.0}, "Ac2": {"Vzz_1e21_V_per_m2": 2.32, "asymmetry": 0.0}, "O1": {"Vzz_1e21_V_per_m2": 7.61, "asymmetry": 0.01, "isotope": "17O", "quadrupole_coupling_size_MHz": 4.71, "highest_NQR_line_MHz": 1.41}, "O2": {"Vzz_1e21_V_per_m2": 6.78, "asymmetry": 0.0, "isotope": "17O", "quadrupole_coupling_size_MHz": 4.19, "highest_NQR_line_MHz": 1.26}}}, "ground_state": {"method": "r²SCAN+U", "program": "dft", "energy_above_hull_meV_per_atom": 0, "magnetic_order": "antiferromagnetic"}, "notes_on_the_results": {"notes": ["By Löwdin's projections, Mn's d orbitals hold 5.01 electrons, and dxy + dx²−y² − (dxz + dyz)/2 − dz² is −0.01, with z along the axis of Vzz. These counts move charge from anions to cations, so they compare only between sites with like neighbours, and to about 0.03 electron. A positive imbalance makes Vzz more positive, but uneven p orbitals, which aren't counted, often outweigh it."]}, "run_times": {"this_property": ["r²SCAN+U single point with electric field gradients (15 atoms, 288 k-points, spin-polarised): 29 s on 16 vCPUs (Intel Xeon).", "r²SCAN+U single point (15 atoms, 288 k-points, spin-polarised): 61 s on 16 vCPUs (Intel Xeon).", "Together these used 24 vCPU-minutes."]}}